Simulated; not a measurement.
{"formula": "Al5C3N", "space_group": "P6_3/mmc", "property": "Pockels effect", "method": {"name": "the symmetry of the structure as r²SCAN relaxed it, within 0.03 Å", "program": "dft", "known_error": "It is exact for that structure, but the relaxation can lose a weak distortion, and can't find one that the starting structure's symmetry forbids."}, "notes": ["The remaining notes are on the crystal's structure and ground state.", "A measured crystal that otherwise matches it is reported with a distortion to a lower symmetry, which the calculated one lacks.", "The gap in r²SCAN is typically 20 to 30% too narrow, by our tests."], "structure": {"cell": {"a": 3.328, "c": 20.804}, "sites": [["Al", "2c", "1/3", "2/3", 0.25], ["Al", "4e", 0, 0, 0.1541], ["Al", "4f", "1/3", "2/3", 0.0479], ["C", "2a", 0, 0, 0], ["C", "4f", "1/3", "2/3", 0.1401], ["N", "2b", 0, 0, 0.25]], "relaxed_in": "r²SCAN", "starting_structure": "a measured one from the Crystallography Open Database"}, "values": {"largest_r_pm_per_V": 0.0, "largest_n3r_pm_per_V": 0.0, "largest_n3r_over_the_permittivity_along_the_field_pm_per_V": 0.0}, "ground_state": {"method": "r²SCAN", "program": "dft", "energy_above_hull_meV_per_atom": 46, "magnetic_order": "none"}, "notes_on_the_results": {"notes": ["It is zero, since the crystal has an inversion centre.", "The remaining notes are on the crystal's structure and ground state.", "The crystal's relaxation began in space group P6_3mc with 18 atoms in the primitive cell, and ended within 0.03 Å of the higher symmetry of space group P6_3/mmc."]}}